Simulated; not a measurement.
{"molecule": "NiF(OH)", "what": "How fluoro(hydroxo)nickel ionises, takes up an electron and breaks into ions, in the gas", "formula": "HFNiO", "ligands": {"OH": "hydroxo"}, "about": "Each species is calculated as one molecule in vacuum, in its lowest form found. Molecules are chosen to fill series, and some have never been made.", "series": ["The ions of MF(OH), in the gas", "The ions of Ni(OH)X, in the gas", "The ions of NiFX, in the gas", "The ions of NiF₂₋ₙ(OH)ₙ, in the gas", "Ions by the loss of F from MF(OH), in the gas", "Ions by the loss of X from Ni(OH)X, in the gas", "Ions by the loss of F from NiFX, in the gas", "Ions by the loss of OH from MF(OH), in the gas", "Ions by the loss of OH from Ni(OH)X, in the gas", "Ions by the loss of X from NiFX, in the gas"], "method": {"program": "PySCF 2.15.1, with density fitting. Our own code converges most of its orbitals, by direct minimisation, moves the atoms, and does some of its sums in a faster order.", "structures": "Relaxed in ωB97X-D3(BJ) and def2-TZVP (def2-SVP on C and H past 12 atoms), with core potentials beyond Kr, and with diffuse s and p functions for an anion. Differences of its forces gave the harmonic vibrations. Hirshfeld's charges and spins rest on spherical, spin-restricted Hartree–Fock atoms in their ground configurations, with fractional fillings.", "search": "A neutral's shapes, conformers and spins were searched with the learned potential OrbMol-v2, and then with DFT. Each ion was relaxed in its likely spins, first in def2-SVP, from the neutral's structure, from forms that the potential proposed and, with up to 8 atoms, from stretched and bent ones. It's the lowest form that any start reached, even if its bonds changed. Other isomers weren't searched for, and may lie lower.", "energies": "Differences of single points on those structures, with all electrons and scalar relativity (X2C), in x2c-TZVPPall with diffuse s, p and d functions (on H, x2c-TZVPall with a diffuse s). Each electronic state is the lowest found in ωB97X-D3(BJ), and the other methods start from it. Open shells are unrestricted, and so is a singlet where that was found to lower it. The main method is ωB97M-V, whose VV10 term is added after convergence, and B2GP-PLYP is a double hybrid. Each species has the spin that is lowest in ωB97M-V, unless all three other functionals put another lower. PBE0, and r²SCAN more so, tend to spread a hole or an extra electron too widely, which makes such ions too stable. An anion counts only if it holds its electron, in ωB97M-V and at its own structure, since the energy of one that doesn't depends on the basis.", "CCSD(T)": "On BHandHLYP's determinant of the same state, in x2c-QZVPPall with diffuse s to f functions (on H, x2c-TZVPPall with diffuse s and p). The empty orbitals are cut to the natural ones with fillings over about 10⁻⁴, and MP2 adds the rest. The valence is correlated, with the outer core of groups 1 to 12 and the filled d shell of groups 13 and 14. It isn't extrapolated to a complete basis.", "shared_terms": "Every method's value includes the same spin–orbit shift, from two-component X2C with Boettger's screening, in a split-valence basis, with 30% exact and 70% non-collinear Slater exchange, whose spin part is scaled where a transition metal's spin would otherwise change. In tests that scaling itself lowered a state by up to 0.14 eV (2% of an ionisation energy), and which states had it isn't recorded. The shift can also miss much of a degenerate level's lowering, which matters most in small radicals of heavy metals. Adiabatic values and thresholds are for 0 K, with the same unscaled zero-point energies. Vertical ones have none. An affinity is positive where the anion lies below the neutral.", "neutrals_whose_search_was_refined_in_PBE0-D3(BJ)_in_dft": ["NiF", "OH"]}, "checks_against_measurements": ["On 24 measured vertical ionisation energies of transition metals' compounds (d⁰ and d¹⁰ halides and oxides, metallocenes and two carbonyls), ωB97M-V is off by a mean of 0.22 eV (2.3%), which passes the limit of 5% that was set beforehand, as do its trends. It had no case like this one, so this counts as unchecked.", "On 23 measured adiabatic ionisation energies of transition metals' compounds (small oxides, carbonyls, Cp compounds and three monofluorides), ωB97M-V is off by a mean of 0.22 eV (2.9%), which passes the limit of 5% that was set beforehand, as do its trends. It had no case like this one, so this counts as unchecked.", "On 36 measured adiabatic electron affinities of transition metals' compounds (mostly oxides and carbonyls, with only two halides), ωB97M-V is off by a mean of 0.20 eV (9.8%), which passes the limit of 12% that was set beforehand, as do its trends. It had no case like this one, so this counts as unchecked.", "On 14 measured vertical detachment energies (two thirds of them of metal halides' closed-shell anions), ωB97M-V is off by a mean of 0.13 eV (2.7%), but that is too few to judge. It gave no value for 1 more. Its mean signed error is -2.0%, and its largest is 0.22 eV. Its differences between related molecules are 17% off, and 5 of the 5 that are clearly not zero have the right sign. The other methods' mean errors are PBE0-D3(BJ) 11.1% on 14, r²SCAN-D4 15.0% on 14, B2GP-PLYP-D3(BJ) 5.4% on 14, CCSD(T) 1.2% on 14.", "On 16 measured thresholds of dissociative ionisation (of halomethanes, three hydrides and three carbonyls), ωB97M-V is off by a mean of 0.25 eV (2.1%), which passes the limit of 3% that was set beforehand, as do its trends. It had no case like this one, so this counts as unchecked.", "Vertical affinities and the other thresholds have no check of their own."], "check_of_the_search": "120 of these molecules, of up to 25 atoms, were drawn at random and calculated again from other starts, with twice the search. Of 63 main-group ones, 59 kept their ionisation energies and adiabatic affinity within 0.05 eV (about 0.5% of an ionisation energy), and in 1 a value changed by over 0.2 eV or only one search found the ion. Of 57 with a transition metal, 54 kept their ionisation energies and adiabatic affinity within 0.05 eV (about 0.5% of an ionisation energy), and in none a value changed by over 0.2 eV or only one search found the ion.", "check_in_a_second_code": "Psi4 1.11 repeated ωB97M-V's single points for 56 small molecules drawn at random, from its own first guess and with no search for the electronic state. Of 99 adiabatic ionisation energies and affinities, 88 agree within 0.02 eV (about 0.2% of an ionisation energy, or 1% of an affinity), and 9 differ by over 0.1 eV. In 8 of those Psi4's total energies are the higher, as they would be if it stopped in a higher state. The median difference is 0.3 meV. ", "doubts": ["Some of these results are doubtful; see the notes after them."], "ionisation": {"vertical_ionisation_energy": {"eV": {"ωB97M-V": 11.22, "PBE0-D3(BJ)": 10.98, "r²SCAN-D4": 10.72, "B2GP-PLYP-D3(BJ)": 11.51, "CCSD(T)": 11.38}, "agreement": "They agree on its sign, and span 0.79 eV (7% of ωB97M-V's).", "of_which_eV": {"spin–orbit": 0.01}}, "adiabatic_ionisation_energy": {"eV": {"ωB97M-V": 11.07, "PBE0-D3(BJ)": 10.81, "r²SCAN-D4": 10.56, "B2GP-PLYP-D3(BJ)": 11.33, "CCSD(T)": 11.19}, "agreement": "They agree on its sign, and span 0.77 eV (7% of ωB97M-V's).", "of_which_eV": {"zero-point": -0.03, "spin–orbit": 0.01}}, "the_ion's_relaxation_from_the_neutral's_structure_in_ωB97M-V_eV": -0.13, "the_orbital_that_is_emptied_in_ωB97M-V": {"percent_on": {"Ni 3d": 75, "Ni 4s": 15, "F 2p": 7}, "rms_radius_Å": 1.0, "without_that_electron_it_is_a": "quartet"}}, "attachment": {"vertical_electron_affinity": {"eV": {"ωB97M-V": 1.66, "PBE0-D3(BJ)": 1.61, "r²SCAN-D4": 1.61, "B2GP-PLYP-D3(BJ)": 1.65, "CCSD(T)": 1.83}, "agreement": "They agree on its sign, and span 0.22 eV (13% of ωB97M-V's).", "of_which_eV": {"spin–orbit": -0.01}}, "adiabatic_electron_affinity": {"eV": {"ωB97M-V": 1.88, "PBE0-D3(BJ)": 1.8, "r²SCAN-D4": 1.77, "B2GP-PLYP-D3(BJ)": 1.86, "CCSD(T)": 1.98}, "agreement": "They agree on its sign, and span 0.21 eV (11% of ωB97M-V's).", "of_which_eV": {"zero-point": 0.01, "spin–orbit": 0.0}}, "anion's_vertical_detachment_energy": {"eV": {"ωB97M-V": 2.09, "PBE0-D3(BJ)": 2.03, "r²SCAN-D4": 2.04, "B2GP-PLYP-D3(BJ)": 2.03, "CCSD(T)": 2.25}, "agreement": "They agree on its sign, and span 0.22 eV (11% of ωB97M-V's).", "of_which_eV": {"spin–orbit": -0.01}}, "the_ion's_relaxation_from_the_neutral's_structure_in_ωB97M-V_eV": -0.21, "the_extra_electron's_orbital_in_the_relaxed_anion_in_ωB97M-V": {"percent_on": {"Ni 3d": 73, "Ni 4s": 22}, "rms_radius_Å": 1.2, "without_that_electron_it_is_a": "triplet"}}, "breaking": {"a_threshold_is": "The least energy that an electron has to bring, for two parts at rest in their lowest forms. An ion can appear later than that, since no barrier or rate of breaking is calculated, and attachment happens only at the molecule's resonances, which aren't calculated either. A negative threshold means that the step gives out energy. To break a bond into neutrals or an ion pair, an electron usually has to excite the molecule first, which can take several eV more than the energy given. Only the breaks that are listed were calculated, and another, such as one within a ligand or the loss of H2 or HX, may need less.", "breaks": [{"parts": [{"species": "Ni(OH)", "name": "hydroxonickel", "spins": {"Ni(OH)": "doublet", "Ni(OH)⁺": "triplet", "Ni(OH)⁻": "triplet"}, "in_ωB97M-V_eV": {"adiabatic ionisation energy": 8.36, "adiabatic electron affinity": 0.98}}, {"species": "F", "name": "fluorine atom", "spins": {"F": "doublet", "F⁺": "triplet", "F⁻": "singlet"}, "in_ωB97M-V_eV": {"adiabatic ionisation energy": 17.43, "adiabatic electron affinity": 3.34}}], "thresholds": [{"bond dissociation energy at 0 K": "NiF(OH) → Ni(OH) + F", "eV": {"ωB97M-V": 5.09, "PBE0-D3(BJ)": 5.06, "r²SCAN-D4": 5.32, "B2GP-PLYP-D3(BJ)": 5.47, "CCSD(T)": 5.25}, "agreement": "They agree on its sign, and span 0.41 eV (8% of ωB97M-V's).", "of_which_eV": {"zero-point": -0.06, "spin–orbit": 0.0}}, {"dissociative ionisation": "e⁻ + NiF(OH) → Ni(OH)⁺ + F + 2 e⁻", "eV": {"ωB97M-V": 13.44, "PBE0-D3(BJ)": 13.37, "r²SCAN-D4": 13.63, "B2GP-PLYP-D3(BJ)": 13.53, "CCSD(T)": 13.61}, "agreement": "They agree on its sign, and span 0.26 eV (2% of ωB97M-V's).", "of_which_eV": {"zero-point": -0.06, "spin–orbit": 0.0}, "dissociation_energy_of_NiF(OH)⁺_into_these_in_ωB97M-V_eV": 2.37}, {"dissociative ionisation": "e⁻ + NiF(OH) → Ni(OH) + F⁺ + 2 e⁻", "eV": {"ωB97M-V": 22.52, "PBE0-D3(BJ)": 22.49, "r²SCAN-D4": 22.84, "B2GP-PLYP-D3(BJ)": 22.84, "CCSD(T)": 22.58}, "agreement": "They agree on its sign, and span 0.35 eV (2% of ωB97M-V's).", "of_which_eV": {"zero-point": -0.06, "spin–orbit": 0.0}, "dissociation_energy_of_NiF(OH)⁺_into_these_in_ωB97M-V_eV": 11.45}, {"dissociative attachment": "e⁻ + NiF(OH) → Ni(OH)⁻ + F", "eV": {"ωB97M-V": 4.11, "PBE0-D3(BJ)": 3.98, "r²SCAN-D4": 4.14, "B2GP-PLYP-D3(BJ)": 4.29, "CCSD(T)": 4.17}, "agreement": "They agree on its sign, and span 0.31 eV (8% of ωB97M-V's).", "of_which_eV": {"zero-point": -0.07, "spin–orbit": 0.0}, "dissociation_energy_of_NiF(OH)⁻_into_these_in_ωB97M-V_eV": 5.99}, {"dissociative attachment": "e⁻ + NiF(OH) → Ni(OH) + F⁻", "eV": {"ωB97M-V": 1.75, "PBE0-D3(BJ)": 1.84, "r²SCAN-D4": 2.03, "B2GP-PLYP-D3(BJ)": 2.11, "CCSD(T)": 1.91}, "agreement": "They agree on its sign, and span 0.36 eV (21% of ωB97M-V's).", "of_which_eV": {"zero-point": -0.06, "spin–orbit": 0.0}, "dissociation_energy_of_NiF(OH)⁻_into_these_in_ωB97M-V_eV": 3.63}, {"ion pair": "e⁻ + NiF(OH) → Ni(OH)⁺ + F⁻ + e⁻", "eV": {"ωB97M-V": 10.11, "PBE0-D3(BJ)": 10.15, "r²SCAN-D4": 10.34, "B2GP-PLYP-D3(BJ)": 10.18, "CCSD(T)": 10.26}, "agreement": "They agree on its sign, and span 0.23 eV (2% of ωB97M-V's).", "of_which_eV": {"zero-point": -0.06, "spin–orbit": 0.0}}]}, {"parts": [{"species": "NiF", "name": "nickel monofluoride", "spins": {"NiF": "doublet", "NiF⁺": "triplet", "NiF⁻": "triplet"}, "in_ωB97M-V_eV": {"adiabatic ionisation energy": 9.22, "adiabatic electron affinity": 1.43}}, {"species": "OH", "name": "hydroxyl radical", "spins": {"OH": "doublet", "OH⁺": "triplet", "OH⁻": "singlet"}, "in_ωB97M-V_eV": {"adiabatic ionisation energy": 12.98, "adiabatic electron affinity": 1.7}}], "thresholds": [{"bond dissociation energy at 0 K": "NiF(OH) → NiF + OH", "eV": {"ωB97M-V": 4.04, "PBE0-D3(BJ)": 4.15, "r²SCAN-D4": 4.35, "B2GP-PLYP-D3(BJ)": 3.69, "CCSD(T)": 4.23}, "agreement": "They agree on its sign, and span 0.66 eV (16% of ωB97M-V's).", "of_which_eV": {"zero-point": -0.11, "spin–orbit": -0.03}}, {"dissociative ionisation": "e⁻ + NiF(OH) → NiF⁺ + OH + 2 e⁻", "eV": {"ωB97M-V": 13.27, "PBE0-D3(BJ)": 13.25, "r²SCAN-D4": 13.51, "B2GP-PLYP-D3(BJ)": 13.29, "CCSD(T)": 13.45}, "agreement": "They agree on its sign, and span 0.26 eV (2% of ωB97M-V's).", "of_which_eV": {"zero-point": -0.1, "spin–orbit": -0.01}, "dissociation_energy_of_NiF(OH)⁺_into_these_in_ωB97M-V_eV": 2.2}, {"dissociative ionisation": "e⁻ + NiF(OH) → NiF + OH⁺ + 2 e⁻", "eV": {"ωB97M-V": 17.02, "PBE0-D3(BJ)": 17.1, "r²SCAN-D4": 17.35, "B2GP-PLYP-D3(BJ)": 16.61, "CCSD(T)": 17.15}, "agreement": "They agree on its sign, and span 0.74 eV (4% of ωB97M-V's).", "of_which_eV": {"zero-point": -0.15, "spin–orbit": -0.03}, "dissociation_energy_of_NiF(OH)⁺_into_these_in_ωB97M-V_eV": 5.95}, {"dissociative attachment": "e⁻ + NiF(OH) → NiF⁻ + OH", "eV": {"ωB97M-V": 2.61, "PBE0-D3(BJ)": 2.63, "r²SCAN-D4": 2.72, "B2GP-PLYP-D3(BJ)": 2.72, "CCSD(T)": 2.82}, "agreement": "They agree on its sign, and span 0.21 eV (8% of ωB97M-V's).", "of_which_eV": {"zero-point": -0.12, "spin–orbit": -0.01}, "dissociation_energy_of_NiF(OH)⁻_into_these_in_ωB97M-V_eV": 4.49}, {"dissociative attachment": "e⁻ + NiF(OH) → NiF + OH⁻", "eV": {"ωB97M-V": 2.34, "PBE0-D3(BJ)": 2.57, "r²SCAN-D4": 2.74, "B2GP-PLYP-D3(BJ)": 1.95, "CCSD(T)": 2.45}, "agreement": "They agree on its sign, and span 0.79 eV (34% of ωB97M-V's).", "of_which_eV": {"zero-point": -0.11, "spin–orbit": -0.03}, "dissociation_energy_of_NiF(OH)⁻_into_these_in_ωB97M-V_eV": 4.22}, {"ion pair": "e⁻ + NiF(OH) → NiF⁺ + OH⁻ + e⁻", "eV": {"ωB97M-V": 11.56, "PBE0-D3(BJ)": 11.68, "r²SCAN-D4": 11.9, "B2GP-PLYP-D3(BJ)": 11.55, "CCSD(T)": 11.67}, "agreement": "They agree on its sign, and span 0.35 eV (3% of ωB97M-V's).", "of_which_eV": {"zero-point": -0.1, "spin–orbit": -0.01}}]}], "notes": ["In ωB97M-V the lowest dissociative ionisation here is e⁻ + NiF(OH) → NiF⁺ + OH + 2 e⁻, at 13.27 eV. It's the lowest in the other methods too.", "In ωB97M-V the lowest dissociative attachment here is e⁻ + NiF(OH) → Ni(OH) + F⁻, at 1.75 eV. Another is lower in B2GP-PLYP-D3(BJ)."]}, "structures": [{"species": "NiF(OH)", "spin": "triplet", "⟨S²⟩_in_ωB97M-V": 2.01, "spins_relaxed": ["singlet", "triplet"], "starts_relaxed": {"by the learned potential": 30, "by DFT": 11}, "in_ωB97X-D3(BJ)": {"parts": [{"part": "Ni", "count": 1, "Hirshfeld_charge_e": 0.53, "Hirshfeld_spin": 1.66}, {"part": "F", "count": 1, "distances_Å": {"Ni–F": 1.734}, "Hirshfeld_charge_e": -0.33, "Hirshfeld_spin": 0.12}, {"part": "OH", "count": 1, "distances_Å": {"Ni–O": 1.716}, "Hirshfeld_charge_e": -0.2, "Hirshfeld_spin": 0.23}], "angles_degrees": {"F–Ni–O": [179]}, "zero_point_energy_eV": 0.381, "harmonic_wavenumbers_cm⁻¹": "141 152 463 632 808 3946", "atoms_Å": "Ni 0.000 0.000 0.000; F -0.221 1.286 1.142; O 0.232 -1.261 -1.140; H 0.796 -1.315 -1.912"}}, {"species": "NiF(OH)⁺", "spin": "quartet", "⟨S²⟩_in_ωB97M-V": 3.76, "spins_relaxed": ["doublet", "quartet"], "electronic_energies_of_other_low_spins_over_this_one_eV": {"doublet": {"ωB97M-V": 0.23, "PBE0-D3(BJ)": 0.36, "r²SCAN-D4": 0.55, "B2GP-PLYP-D3(BJ)": 0.0, "note": "This is a mixture of spins (⟨S²⟩ is 1.76 in ωB97M-V), so the pure doublet's gap may differ much."}}, "starts_relaxed": {"by the learned potential": 40, "by DFT": 11}, "in_ωB97X-D3(BJ)": {"parts": [{"part": "Ni", "count": 1, "Hirshfeld_charge_e": 0.92, "Hirshfeld_spin": 1.93}, {"part": "F", "count": 1, "distances_Å": {"Ni–F": 1.657}, "Hirshfeld_charge_e": -0.13, "Hirshfeld_spin": 0.33}, {"part": "OH", "count": 1, "distances_Å": {"Ni–O": 1.711}, "Hirshfeld_charge_e": 0.21, "Hirshfeld_spin": 0.75}], "angles_degrees": {"F–Ni–O": [172]}, "zero_point_energy_eV": 0.353, "harmonic_wavenumbers_cm⁻¹": "106 276 278 498 836 3702", "atoms_Å": "Ni 0.000 0.000 0.000; F -0.382 1.315 0.934; O 0.433 -1.196 -1.144; H 0.730 -1.347 -2.062"}}, {"species": "NiF(OH)⁻", "spin": "doublet", "⟨S²⟩_in_ωB97M-V": 0.77, "spins_relaxed": ["doublet", "quartet"], "starts_relaxed": {"by the learned potential": 22, "by DFT": 6}, "in_ωB97X-D3(BJ)": {"parts": [{"part": "Ni", "count": 1, "Hirshfeld_charge_e": -0.13, "Hirshfeld_spin": 0.93}, {"part": "F", "count": 1, "distances_Å": {"Ni–F": 1.819}, "Hirshfeld_charge_e": -0.46, "Hirshfeld_spin": 0.03}, {"part": "OH", "count": 1, "distances_Å": {"Ni–O": 1.817}, "Hirshfeld_charge_e": -0.42, "Hirshfeld_spin": 0.04}], "angles_degrees": {"F–Ni–O": [178]}, "zero_point_energy_eV": 0.371, "harmonic_wavenumbers_cm⁻¹": "139 193 485 612 702 3848", "atoms_Å": "Ni 0.000 0.000 0.000; F -1.194 1.065 -0.865; O 1.242 -1.049 0.813; H 0.876 -1.380 1.639"}}], "notes_on_the_results": {"doubts": ["In the reference determinant of B2GP-PLYP-D3(BJ), NiF(OH)⁻ is a mixture of spins (⟨S²⟩ is 1.20, against 0.75 for a pure doublet), which makes B2GP-PLYP-D3(BJ) less sure.", "In the reference determinant of CCSD(T), Ni(OH) is a mixture of spins (⟨S²⟩ is 1.36, against 0.75 for a pure doublet), which makes CCSD(T) and B2GP-PLYP-D3(BJ) less sure.", "In B2GP-PLYP-D3(BJ), Ni(OH) slid away from the electronic state that it started in.", "The methods disagree on the spin of Ni(OH)⁻: the singlet is lower in B2GP-PLYP-D3(BJ), by up to 0.42 eV. The relaxed Ni(OH)⁻ is taken as the triplet in every method.", "In r²SCAN-D4, NiF slid away from the electronic state that it started in.", "The methods disagree on the spin of NiF⁻: the singlet is lower in B2GP-PLYP-D3(BJ), by up to 0.20 eV. The relaxed NiF⁻ is taken as the triplet in every method.", "In ωB97M-V and CCSD(T), NiF⁻ slid away from the electronic state that it started in.", "In B2GP-PLYP-D3(BJ), NiF(OH)⁺ at the neutral's structure slid away from the electronic state that it started in.", "In the reference determinant of B2GP-PLYP-D3(BJ), NiF(OH)⁻ at the neutral's structure is a mixture of spins (⟨S²⟩ is 1.20, against 0.75 for a pure doublet), which makes B2GP-PLYP-D3(BJ) less sure."]}, "run_times": ["search over shapes, conformers and spins, with the learned potential OrbMol-v2, 2 runs (3 to 4 atoms): 11 to 13 s each on 4 vCPUs (AMD EPYC).", "ωB97X-D3(BJ) relaxations of a neutral species, with its vibrations, and its single points in four functionals and with spin–orbit coupling, and its ions at that structure, its Hartree–Fock orbitals and its dipole in small fields, in PySCF, 5 runs (1 to 4 atoms): 14 to 576 s each on 4 vCPUs (AMD EPYC, Intel Xeon).", "CCSD(T) in a quadruple-zeta basis, in PySCF, 12 runs (2 to 4 atoms): 54 to 356 s each on 8 vCPUs (AMD EPYC, Intel Xeon).", "search over the ions' shapes, conformers and spins, with the learned potential OrbMol-v2, 2 runs (3 to 4 atoms): 18 to 42 s each on 4 vCPUs (AMD EPYC, Intel Xeon).", "ωB97X-D3(BJ) relaxations of a cation, with its vibrations, and its single points in four functionals and with spin–orbit coupling, in PySCF, 5 runs (1 to 4 atoms): 10 to 520 s each on 4 vCPUs (AMD EPYC, Intel Xeon).", "ωB97X-D3(BJ) relaxations of an anion, with its vibrations, and its single points in four functionals and with spin–orbit coupling, in PySCF, 5 runs (1 to 4 atoms): 13 to 394 s each on 4 vCPUs (AMD EPYC).", "CCSD(T) in a quadruple-zeta basis, in PySCF, 6 runs (1 to 2 atoms): 7 to 8 s each on 4 vCPUs (AMD EPYC)."]}